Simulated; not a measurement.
{"formula": "Cs2CrH4F10", "space_group": "P2_1/c", "property": "electronic permittivity and Born charges", "method": {"name": "HSE06 perturbation theory, with the ions held, on the structure from r²SCAN+U (U = 1 eV on Cr), in its magnetic order", "program": "dft", "known_error": "In our tests of HSE06 on 15 magnetic insulators, beside four in which it gave no value or didn't finish, the electronic permittivity was typically 6% from the measured one, and no crystal's mean error was much over 10%, except in two compounds of Eu, whose values were 20 and 51% too high, but no tested crystal was molecular or hydrogen-bonded."}, "notes": ["The indices and the reflectance, at normal incidence, hold well below the gap and above the vibrations, and the polarisability is by Clausius and Mossotti's relation. A single permittivity is a mean over directions, and the single index and the reflectance follow from the mean electronic permittivity. The principal indices are listed lowest first, and the birefringence is their spread.", "Tensors have x along a and y in the plane of a and b, and a Born tensor is that of the atom at its site's listed position, with a row for each direction of the field. An element's sites are numbered in the structure's order.", "The structure's stability wasn't tested in HSE06.", "The remaining notes are on the crystal's structure and ground state.", "In our tests on five chlorides and bromides, the gap in r²SCAN with a U was up to 1.5 eV too narrow. We have tested no fluoride, whose gap may be several eV too narrow.", "r²SCAN+U can choose the wrong magnetic order, or give one to a crystal that really has none."], "caution": "Some of these results are doubtful; see the notes after them.", "values": {"electronic_permittivity": 2.07, "refractive_index": 1.44, "principal_refractive_indices": [1.412, 1.441, 1.462], "birefringence": 0.05, "reflectance_below_the_gap": 0.032, "electronic_polarisability_Å3_per_formula_unit": 15.6, "electronic_permittivity_tensor": [[2.09, 0, 0.07], [0, 2.08, 0], [0.07, 0, 2.04]], "born_charges_e": [{"site": "Cs", "mean": 1.33, "tensor": [[1.38, 0, 0.01], [-0.01, 1.26, -0.04], [0.02, -0.05, 1.35]]}, {"site": "Cr", "mean": 3.88, "tensor": [[3.97, -0.17, 0.28], [0.08, 4.05, 0.18], [0.17, 0.24, 3.61]]}, {"site": "H1", "mean": 0.8, "tensor": [[0.81, -0.46, 0.21], [-0.58, 1.11, -0.33], [0.12, -0.15, 0.49]]}, {"site": "H2", "mean": 0.8, "tensor": [[0.81, 0.33, 0.34], [0.41, 0.74, 0.38], [0.55, 0.46, 0.86]]}, {"site": "F1", "mean": -1.13, "tensor": [[-0.8, -0.51, -0.07], [-0.51, -1.9, 0.22], [-0.04, 0.28, -0.67]]}, {"site": "F2", "mean": -1.07, "tensor": [[-0.81, -0.04, -0.01], [-0.03, -0.81, -0.52], [-0.03, -0.51, -1.6]]}, {"site": "F3", "mean": -1.07, "tensor": [[-1.77, -0.1, -0.36], [-0.15, -0.67, -0.08], [-0.36, -0.07, -0.76]]}, {"site": "F4", "mean": -0.78, "tensor": [[-0.77, 0.18, -0.09], [0.25, -0.94, 0.13], [-0.06, 0.04, -0.64]]}, {"site": "F5", "mean": -0.82, "tensor": [[-0.83, 0.18, -0.15], [0.22, -0.81, 0.21], [-0.28, 0.26, -0.84]]}]}, "structure": {"cell": {"a": 7.648, "b": 6.957, "c": 10.368, "beta": 115.69}, "sites": [["Cs", "4e", 0.3632, 0.2193, 0.8347], ["Cr", "2a", 0, 0, 0], ["H", "4e", 0.1755, 0.6, 1.0022], ["H", "4e", 0.2221, 0.6996, 0.7661], ["F", "4e", 0.02, 0.7446, 0.4454], ["F", "4e", 0.047, 0.5876, 0.6834], ["F", "4e", 0.2564, 0.0314, 0.0605], ["F", "4e", 0.2779, 0.5072, 0.0378], ["F", "4e", 0.3436, 0.7335, 0.3195]], "relaxed_in": "r²SCAN+U (U = 1 eV on Cr)", "starting_structure": "a calculated one from the Materials Project"}, "ground_state": {"method": "r²SCAN+U", "program": "dft", "energy_above_hull_meV_per_atom": 0, "magnetic_order": "ferromagnetic", "kind_of_order_is_decided_in_this_method": false}, "notes_on_the_results": {"notes": ["Where the gap without exact exchange is narrow or closed, as it is here, HSE06's electronic permittivity can be far off.", "The remaining notes are on the crystal's structure and ground state.", "The magnetic order is undecided, since the lowest states are too close to rank with confidence."]}, "run_times": {"this_property": ["HSE06 single point (34 atoms, 24 k-points, spin-polarised): 35 min on 16 vCPUs (AMD EPYC).", "HSE06 DFPT permittivity and Born charges with their ground state (34 atoms, 24 k-points, further k-points of its own for the field's response, spin-polarised): 28 min on 32 vCPUs (Intel Xeon).", "Together these used 24 vCPU-hours."]}}